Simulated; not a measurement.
{"formula": "CaMgP2O7", "space_group": "P-1", "property": "surface energy and band edges", "of": {"face": "(1 0 0)", "termination": "O, with O at 0.61 Å beneath it as cut"}, "method": {"name": "r²SCAN on a slab, with HSE06 for the band edges that are marked so", "program": "dft", "known_error": "In our tests on ten faces, ionisation energies were on average 0.4 eV off in HSE06 and 0.8 in r²SCAN, and up to 1.1 and 1.7 too low (MgO), and seven faces' affinities 0.3 and 0.4 eV off on average, and up to 0.9 and 1.2; the surface energy is untested."}, "notes": ["The band edges are the crystal's own, and leave out the face's states in the gap.", "The cut isn't flat, but goes round some atoms.", "The cut breaks 10.1 Ca–O (2.33 to 2.67 Å) and 5.1 Mg–O (2.09 Å) bonds per nm², for the two new faces together.", "The slab is bare and stoichiometric. A learned potential (PET-OMat) chose its cut and starting positions, from which r²SCAN relaxed it, with its middle held. A reconstruction may have been missed.", "The remaining notes are on the crystal's structure and ground state.", "The gap in r²SCAN is typically 20 to 30% too narrow, by our tests."], "caution": "Some of these results are doubtful; see the notes after them.", "structure": {"cell": {"a": 6.437, "b": 6.531, "c": 6.622, "alpha": 66.14, "beta": 87.03, "gamma": 82.52}, "sites": [["Ca", "2i", 0.14, 0.2313, 0.3203], ["Mg", "2i", 0.3512, 0.4017, 0.7251], ["P", "2i", 0.142, 0.7307, 0.2493], ["P", "2i", 0.3709, 0.8615, 0.8276], ["O", "2i", 0.029, 0.3949, 0.7828], ["O", "2i", 0.066, 0.8838, 0.3631], ["O", "2i", 0.2195, 0.8947, 0.0169], ["O", "2i", 0.2716, 0.7066, 0.7534], ["O", "2i", 0.3283, 0.5542, 0.3646], ["O", "2i", 0.3743, 0.1023, 0.6575], ["O", "2i", 0.4158, 0.244, 0.063]], "relaxed_in": "r²SCAN", "starting_structure": "a guess, made by putting other elements into another crystal's structure, and relaxing or resizing it with learned potentials", "slab": {"atoms": 66, "thickness_A": 19.1, "surface_cell": {"a": 6.53, "b": 6.62, "gamma": 66.1}}}, "values": {"surface_energy_J_per_m2": 0.59, "ionisation_energy_eV": 8.46, "electron_affinity_eV": 2.36, "ionisation_energy_hse06_eV": 9.32, "electron_affinity_hse06_eV": 2.11, "gap_at_face_eV": 5.29, "filled_surface_states_above_valence_top_eV": 0.8, "tensile_surface_stress_averaged_over_directions_N_per_m": 1.2, "outer_atoms_move_out_from_slab_middle_A": {"O": -0.38}}, "ground_state": {"method": "r²SCAN", "program": "dft", "energy_above_hull_meV_per_atom": 0, "magnetic_order": "none"}, "notes_on_the_results": {"notes": ["The gap is wider than any in our tests, so the band edges may be off by more than in those.", "The surface stress isn't converged with thickness: a thinner slab gives 1.4 N/m."]}, "run_times": {"this_property": ["The learned potential PET-OMat, first guess at the structure, which DFT may not use (22 atoms): 16 s on 4 vCPUs (AMD EPYC).", "The learned potential PET-OMat, screening and relaxations of candidate slabs, 3 runs (at most 128 atoms): from 2.1 min (1 face) to 20 min (16 faces) on 16 vCPUs, summing to 25 min.", "r²SCAN relaxation in a fixed cell, 6 runs (cell with vacuum): from 19 s (66 atoms, 9 k-points, 7 steps) to 53 s (66 atoms, 9 k-points, 6 steps) on 16 vCPUs, summing to 3.8 min.", "r²SCAN single point, 10 runs: from 13 s (22 atoms, 4×4×4 k-mesh) to 57 s (110 atoms, 12 k-points, cell with vacuum) on 16 vCPUs, summing to 4.8 min.", "r²SCAN single point, 2 runs (44 atoms, 4 k-points, cell with vacuum): 35 to 38 s each on 4 vCPUs (Intel Xeon).", "r²SCAN single point with band energies, 3 runs (bands at 20 k-points, cell with vacuum): from 33 s (66 atoms, 16 k-points) to 2.5 min (110 atoms, 12 k-points) on 16 vCPUs, summing to 4.6 min.", "r²SCAN single point with band energies, 2 runs (22 atoms, bands at 1 k-point): 16 s (3×3×3 k-mesh) and 19 s (36 k-points) on 4 vCPUs (Intel Xeon).", "HSE06 single point with band energies (22 atoms, 3×3×3 k-mesh, bands at 1 k-point): 19 s on 16 vCPUs (Intel Xeon).", "HSE06 single point, 3 runs (4 k-points, cell with vacuum): from 60 s (44 atoms) to 73 s (66 atoms) on 16 vCPUs (Intel Xeon), summing to 3.4 min.", "Together these used 11 vCPU-hours.", "These runs were for 3 cuts of its faces together."]}}